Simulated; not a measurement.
{"formula": "Fe2IrSi", "space_group": "F-43m", "property": "Mössbauer parameters", "of": {"nucleus": "193Ir"}, "method": {"name": "r²SCAN", "program": "dft", "known_error": "In our tests its isomer shifts missed 7 measured ones by 0.12 mm/s on average, of a range of 2.5, but none was in an alloy."}, "notes": ["The parameters are for atoms at rest. They are calculated with harder PAW data than usual. Velocities are for the γ ray of 73 keV.", "The hyperfine field rests on the calculated magnetic order, leaves out its orbital and dipolar parts, which can be as large, and isn't given as a value. It has hardly been tested at this nucleus, and may be several times off.", "The isomer shift is against Ir metal, from the density at the nucleus by a straight line that is fitted to the measured shifts of 7 sites. So few sites make the known error itself unsure, and five of them are complex ions, which we calculated in salts of our own choice.", "The line was fitted to shifts from −2.26 to +0.26 mm/s, so one outside that range may be further off.", "The values leave out spin–orbit coupling.", "The remaining notes are on the crystal's structure and ground state.", "r²SCAN puts the magnetic metals Cr, Fe and Co too low in energy beside many of their compounds, so one that has been made can seem unstable, most of all where that element is among its competing phases.", "r²SCAN can give a metal moments that are too large, or that the real one lacks, and can choose the wrong order."], "values": {"sites": {"Ir": {"isomer_shift_mm_per_s": 0.31, "quadrupole_splitting_mm_per_s": 0, "contact_hyperfine_field_T": null}}}, "structure": {"cell": {"a": 5.798}, "sites": [["Fe", "4a", 0, 0, 0], ["Fe", "4c", 0.25, 0.25, 0.25], ["Ir", "4b", 0.5, 0.5, 0.5], ["Si", "4d", 0.75, 0.75, 0.75]], "relaxed_in": "r²SCAN", "starting_structure": "a calculated one, made by putting other elements into a structure from the Materials Project or the Crystallography Open Database and relaxing it with the learned potential PET-OMat"}, "ground_state": {"method": "r²SCAN", "program": "dft", "energy_above_hull_meV_per_atom": 29, "magnetic_order": "ferromagnetic"}, "notes_on_the_results": {"notes": ["At Ir the calculation gives a contact hyperfine field of −68.0 T, counted as positive along the crystal's net spin moment.", "By Löwdin's projections, Ir's d orbitals hold 8.17 electrons. These counts move charge from anions to cations, so they compare only between sites with like neighbours, and to about 0.03 electron.", "The remaining notes are on the crystal's structure and ground state.", "The crystal lies 29 meV per atom above another structure of this formula, one from our own calculations in space group P4/nmm."]}, "run_times": {"this_property": ["r²SCAN single point with electric field gradients (4 atoms, 27×27×27 k-mesh, spin-polarised, 800 eV cutoff): 77 s on 16 vCPUs (AMD EPYC).", "r²SCAN single point with electric field gradients (4 atoms, 20×20×20 k-mesh, spin-polarised, 800 eV cutoff): 2.0 min on 4 vCPUs (AMD EPYC).", "r²SCAN single point (4 atoms, 16×16×16 k-mesh, spin-polarised): 53 s on 4 vCPUs (AMD EPYC).", "Together these used 32 vCPU-minutes."]}}